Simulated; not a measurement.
{"formula": "MgAu7Al2", "space_group": "I4/mmm", "property": "Mössbauer parameters", "of": {"nucleus": "197Au"}, "method": {"name": "r²SCAN", "program": "dft", "known_error": "Those of linear gold(I) were 11 to 38% too small, and those of square-planar gold(III) up to 1.9 mm/s off, most of all where the measured one is near zero."}, "notes": ["Spin–orbit coupling is left out, which can move the gradients at and beside Au. In our tests it moved some heavy elements' by next to nothing, and Bi's in Bi₂Se₃ by over half.", "The line was fitted to shifts from −1.47 to +2.45 mm/s, so one outside that range may be further off."], "values": {"sites": {"Au1": {"isomer_shift_mm_per_s": null, "quadrupole_splitting_mm_per_s": -0.57, "Vzz_1e21_V_per_m2": -5.33, "asymmetry": 0, "Vzz_axis": "along c"}, "Au2": {"isomer_shift_mm_per_s": null, "quadrupole_splitting_mm_per_s": -0.7, "Vzz_1e21_V_per_m2": -6.61, "asymmetry": 0, "Vzz_axis": "along c"}, "Au3": {"isomer_shift_mm_per_s": null, "quadrupole_splitting_mm_per_s": 1.17, "Vzz_1e21_V_per_m2": 10.9, "asymmetry": 0.31, "Vzz_axis": "at right angles to c"}}}, "structure": {"cell": {"a": 4.297, "c": 19.446}, "sites": [["Mg", "2a", 0, 0, 0], ["Au", "2b", 0, 0, 0.5], ["Au", "4d", 0, 0.5, 0.25], ["Au", "8g", 0, 0.5, 0.0989], ["Al", "4e", 0, 0, 0.3268]], "relaxed_in": "r²SCAN", "starting_structure": "a calculated one from the Alexandria database"}, "ground_state": {"method": "r²SCAN", "program": "dft", "energy_above_hull_meV_per_atom": 8, "magnetic_order": "none"}, "notes_on_the_results": {"notes": ["The parameters are for atoms at rest. Velocities are for the γ ray of 77.3 keV. The splitting has the sign of eQVzz, for the ground level's tabulated quadrupole moment Q of +547 mb (Stone, IAEA, INDC(NDS)-0833, 2021). A site's number counts its element's sites in the structure's order.", "At Au1 the isomer shift comes out as +0.66 mm/s.", "At Au2 the isomer shift comes out as +3.21 mm/s.", "At Au3 the isomer shift comes out as +2.70 mm/s.", "By Löwdin's projections in the DFT code, Au1's d orbitals hold 9.75 electrons, and dxy + dx²−y² − (dxz + dyz)/2 − dz² is +0.03, with z along the axis of Vzz; Au2's d orbitals hold 9.65 electrons, and dxy + dx²−y² − (dxz + dyz)/2 − dz² is +0.01, with z along the axis of Vzz; Au3's d orbitals hold 9.72 electrons, and dxy + dx²−y² − (dxz + dyz)/2 − dz² is −0.08, with z along the axis of Vzz. These counts move charge from anions to cations, so they compare only between sites with like neighbours, and to about 0.03 electron. A positive imbalance makes Vzz more positive, but uneven p orbitals, which aren't counted, often outweigh it.", "The isomer shift is against a source in Pt, from the density at the nucleus by a straight line that is fitted to the measured shifts of 12 sites. It misses those by nearly a fifth of their range, so the shift isn't given as a value."]}, "run_times": {"this_property": ["r²SCAN single point with electric field gradients (10 atoms, 2,352 k-points): 91 s on 4 vCPUs (Intel Xeon).", "r²SCAN single point with electric field gradients on a coarser k-mesh as a check (10 atoms, 1,125 k-points): 60 s on 4 vCPUs (Intel Xeon).", "r²SCAN single point (10 atoms, 512 k-points): 25 s on 4 vCPUs (AMD EPYC).", "Together these used 12 vCPU-minutes."]}}